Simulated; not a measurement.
{"material": "amorphous Al₅₃B₄₀Si₇ oxide", "nominal_atomic_percent": {"Al": 20.91, "B": 15.78, "O": 60.55, "Si": 2.76}, "how_its_cells_were_made": "The learned potential PET-MAD-S 1.6 cooled 6 melts of about 99 atoms (starting temperature 3400 to 3800 K) at 94 to 100 K/ps, with its pressure corrected to DFT's, to 45% of their starting temperature, and then to 300 K in a few ps. VASP, in r²SCAN+rVV10 without spin, then relaxed each glass's atoms and volume at 0 K. Springs kept the hot anions from pairing. So fast a quench leaves more disorder than a real glass has, and the composition may really crystallise or unmix.", "cells": 6, "density": {"method": "The volume that VASP's r²SCAN+rVV10 gave after the learned potential's quench.", "known_error": "It was 4% from the measured density (root mean square) in 45 oxide glasses and dense films.", "g_per_cm3": 2.55}, "thermal_conductivity": {"method": "Calculated by the harmonic theory of Allen and Feldman, in r²SCAN+rVV10 without spin, by our plane-wave PAW DFT code. That relaxed each cell's atoms again at its volume, to 0.003 eV/Å, and found its force constants by perturbation theory, at 500 eV and Γ. They were interpolated to 4×4×4 wavevectors, with the long-ranged forces of the Born charges. A mode's diffusivity sums its couplings to the others by the heat flux, and we gave that sum's delta function a Gaussian's standard deviation of 1.7 meV, which is four spacings of the lower half of the modes. The modes have Bose–Einstein statistics, and the structure is frozen at every temperature. Anharmonicity, the long free paths of sound waves, any electrons' heat and a film's interfaces are left out.", "known_error": "It usually reads low, and it failed its check on films. For about 55 bulk oxide glasses at room temperature, it gave a median 0.8 of the measured value, and 0.65 to 1.1 for eight in ten. About a quarter of those were measured as diffusivities, which we multiplied by our own heat capacities. For 19 oxide and nitride films the median was 0.8 too, but that range was 0.5 to 1.6, and it predicted the changes between one laboratory's films no better than assuming none. In–Zn and In–Ga–Zn oxides read 0.45 to 0.75, and no oxide of Hf or Zr could be checked. Other temperatures are nearly unchecked, and the cold values can be much lower still, as Si₃N₄'s was at 100 K.", "numerical_tests": "In tests on three to fourteen oxide cells each, other k-points, a higher cutoff or HSE06 moved the value at 300 K by under 2%. Twice the atoms moved Al₂O₃'s by 2%, and SiO₂'s by −1 ± 8%. VASP's force constants, with our own sum, agreed within 3% in two cells.", "cautions": ["Some of these results are doubtful; see the notes after them."], "at_300_k_w_per_m_k": 0.963, "its_standard_error_over_the_cells": 0.03, "by_cell_at_300_k_w_per_m_k": {"1": 0.929, "2": 0.939, "3": 1.03, "4": 0.933, "5": 1.06, "6": 0.882}, "thermal_diffusivity_at_300_k_mm2_per_s": 0.462, "by_temperature_w_per_m_k": {"100 K": 0.425, "150 K": 0.624, "200 K": 0.772, "250 K": 0.881, "300 K": 0.963, "400 K": 1.07, "500 K": 1.14, "600 K": 1.18}, "notes_on_the_results": {"cautions": ["In cell 5, some interpolated modes away from Γ are imaginary, and are left out."]}}, "minimum_thermal_conductivity": {"method": "Cahill and Pohl's formula, for comparison, with the speeds of sound from Voigt's averages of VASP's r²SCAN+rVV10 elastic constants. For those a learned potential proposed how the ions follow a strain.", "known_error": "For about 75 oxides and nitrides, the value at 300 K was a median 1.0 times the measured one, and 0.7 to 1.6 for eight in ten. Such cells' Young's moduli average about a fifth under the measured ones, so the speeds are probably a tenth low.", "longitudinal_and_transverse_speeds_km_per_s": [6.77, 3.8], "at_300_k_w_per_m_k": 1.3, "at_high_temperature_w_per_m_k": 1.6}, "thermodynamics": {"method": "Our harmonic sums over the same r²SCAN+rVV10 modes of our DFT code, at constant volume.", "known_error": "They weren't checked against measurements. They leave out anharmonicity, expansion, the glass transition and the configurational entropy.", "heat_capacity_j_per_g_k": {"100 K": 0.263, "150 K": 0.432, "200 K": 0.582, "250 K": 0.71, "300 K": 0.816, "400 K": 0.976, "500 K": 1.08, "600 K": 1.16}, "vibrational_entropy_at_300_k_j_per_k_and_mole_of_atoms": 12.8, "zero_point_energy_mev_per_atom": 108.0}, "vibrations": {"method": "Our sums over the same harmonic r²SCAN+rVV10 modes and Allen–Feldman diffusivities of our DFT code, with the cells pooled. A participation ratio is 1 where all atoms share a mode's energy equally.", "known_error": "They weren't checked against measurements. In four cells of various glasses, VASP's wavenumbers agreed within about 5 cm⁻¹ (root mean square). So small a cell describes the lowest band poorly, and overstates a localised mode's participation ratio.", "columns": ["per cent of the modes", "their mean diffusivity in mm²/s", "per cent of the conductivity at 300 K", "their mean participation ratio at Γ", "per cent of the infrared intensity at Γ, by the Born charges of every cell"], "by_wavenumber_per_cm": {"0 to 100": [3.7, 0.958, 13.0, 0.38, 0.2], "100 to 200": [11.6, 0.61, 25.1, 0.42, 1.0], "200 to 300": [12.2, 0.535, 21.5, 0.44, 2.2], "300 to 400": [11.4, 0.464, 15.6, 0.43, 4.8], "400 to 500": [9.4, 0.391, 9.5, 0.4, 6.2], "500 to 600": [9.1, 0.313, 6.1, 0.38, 7.6], "600 to 700": [10.4, 0.253, 4.6, 0.33, 11.1], "700 to 800": [8.2, 0.215, 2.5, 0.28, 9.5], "800 to 900": [5.2, 0.171, 1.0, 0.19, 7.9], "900 to 1000": [4.4, 0.115, 0.4, 0.12, 6.0], "1000 to 1100": [3.7, 0.083, 0.2, 0.09, 6.3], "1100 to 1200": [2.3, 0.105, 0.1, 0.07, 6.9], "1200 to 1300": [2.5, 0.132, 0.1, 0.07, 7.9], "1300 to 1400": [1.7, 0.093, 0.0, 0.06, 5.1], "1400 to 1500": [2.1, 0.137, 0.0, 0.05, 9.7], "1500 to 1600": [1.8, 0.171, 0.0, 0.05, 6.7], "1600 to 1700": [0.3, 0.129, 0.0, 0.03, 1.1]}}, "dielectric_response": {"method": "Perturbation theory in r²SCAN+rVV10 by our DFT code, on a shifted 2×2×2 mesh, with the ions' part from the harmonic modes at Γ. One soft mode can dominate that part in a cell, so these are medians over every cell.", "known_error": "These weren't themselves checked against measurements. In 356 oxide cells both constants were a median 2% above those of a method in VASP, whose static constant erred by about 25% against measured oxides. That one was 1.6 to 1.8 times too high for five of nine films with much La or Zr, and only 0.4 to 0.6 of the four highest measured constants, those of Nb₂O₅, SrTa₂O₆, LaLuO₃ and a bismuth borate.", "electronic_dielectric_constant": 2.45, "static_dielectric_constant": 5.7, "mean_born_charges_e": {"Al": 2.76, "B": 2.2, "O": -1.66, "Si": 3.19}}, "run_times": ["r²SCAN+rVV10 relaxation, perturbation theory with a field and Allen–Feldman sums in our DFT code, 6 runs (99 to 101 atoms): 309 to 355 s each on 16 vCPUs (AMD EPYC)."]}